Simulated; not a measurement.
{"formula": "VO2", "space_group": "P4/ncc", "property": "relaxed structure and formation energy", "method": {"name": "r²SCAN+U (U = 1 eV on V)", "program": "dft", "known_error": "On oxides and halides with a U in our tests, it missed measured formation enthalpies by 0.03 eV per atom and volumes by 1% on average. Its competing phases and elements may have used one too. Put on one zero, their energies agreed within 0.13 meV per atom in nine of ten, but about one magnetic run in fifty ended in another state."}, "notes": ["A learned potential took the relaxation's first steps, and DFT finished it. No distortion of lower symmetry was looked for, except any that an order of spins or orbitals brings, so the crystal may be unstable against one.", "The hull is built from a list of measured and predicted phases of these elements, in the same method. Most of those were relaxed by a learned potential and then loosely by DFT, which in a few left the potential's cell as it was.", "The energies of the metals with a U, and of O₂, F₂ and Cl₂, each have a shift that is fitted to measured formation enthalpies.", "A label such as O1 counts that element's sites, in the structure's order.", "The formation energy is relative to V's fitted energy and O₂'s fitted energy.", "In our tests on six oxides and oxyhalides of Ti or V with one d electron, the gap in r²SCAN with a U was 0.1 to 0.7 eV too narrow in three, but about 0.8 too wide in the three whose measured gaps are only 0.1 to 0.2 eV.", "r²SCAN+U can choose the wrong magnetic order, or give one to a crystal that really has none.", "A U can give moments to a compound with one d electron that really has none, as it does the metal SrVO₃, and VO₂, whose ions really pair."], "caution": "Some of these results are doubtful; see the notes after them.", "structure": {"origin_choice": 2, "cell": {"a": 8.463, "c": 7.63}, "sites": [["V", "16g", 0.0475, 0.7272, 0.1256], ["O", "16g", 0.0905, 0.0889, 0.3757], ["O", "16g", 0.0981, 0.744, 0.3756]], "relaxed_in": "r²SCAN+U (U = 1 eV on V)", "before_relaxation": {"source": "a calculated one from the Materials Project", "space_group": "P4/ncc", "origin_choice": 2, "cell": {"a": 8.607, "c": 7.766}, "sites": [["V", "16g", 0.0483, 0.7317, 0.1246], ["O", "16g", 0.0891, 0.0895, 0.3748], ["O", "16g", 0.0998, 0.7452, 0.3747]]}}, "values": {"formation_energy_eV_per_atom": -2.45, "energy_above_hull_meV_per_atom": 15, "band_gap_eV": 0.99, "gap_is_direct": true, "least_direct_gap_eV": 0.99, "density_g_per_cm3": 4.03, "volume_Å3_per_atom": 11.39, "magnetic_order": "antiferromagnetic", "kind_of_order_is_decided_in_this_method": true, "net_moment_μB_per_formula_unit": 0.0, "dimensions_of_bonding": 3, "is_polar": false, "nearest_neighbours_Å": {"V–O": 1.65}, "neighbours": {"V": "6 O (1 at 1.65, 4 at 1.93 to 1.99 and 1 at 2.30 Å) [VO₆ octahedron, uneven bonds, angles 73 to 104°]", "O1": "2 V at 1.65 and 1.93 Å (172° apart)", "O2": "4 V (3 at 1.96 to 1.99 and 1 at 2.30 Å)"}, "shortest_distances_of_other_pairs_Å": {"V–V": 2.87}, "lowest_mixture_of_other_formulas": [{"formula": "V8O15", "space_group": "P-1", "share_of_atoms": 0.548, "formation_energy_eV_per_atom": -2.483, "structure_is_from": "the Materials Project"}, {"formula": "V6O13", "space_group": "C2/m", "share_of_atoms": 0.452, "formation_energy_eV_per_atom": -2.405, "structure_is_from": "the Materials Project"}], "energy_above_that_mixture_meV_per_atom": -2}, "measured": ["Measured on VO2 (monoclinic, P21/c): band gap 0.7 eV (low-temperature semiconducting phase).", "Measured on VO2 (P21/c): band gap 0.6 eV (298 K).", "Measured on VO2 (P21/c): density 4.65 g/cm³ (specific gravity).", "Measured on V2O4 (P21/c): density 4.65 g/cm³.", "Measured on VO2 (P21/c): density 4.68 g/cm³.", "Measured: formation enthalpy -717.56 kJ/mol (A (low-temperature), 298 K).", "Measured on VO2 (monoclinic M1, P21/c): optical gap 0.6 eV.", "Measured on VO2 (P21/c): volume 9.79 Å³/atom (diffraction).", "Measured on VO2 (P21/c): volume 9.84 Å³/atom (diffraction)."], "notes_on_the_results": {"notes": ["Through its 6 O, V shares edges with 5 V, and corners with 4 V (V–O–V 155 to 172°).", "The crystal lies 15 meV per atom above another structure of this formula, one from our own calculations in space group P2_1/c. That structure has a formation energy of −2.465 eV per atom and 9.8 Å³ per atom, and is listed with 12 atoms in its primitive cell. On its own mesh of k-points, that structure's gap is 0.6 eV in r²SCAN+U (a full calculation may find another magnetic order, and a gap that differs by about 1 eV).", "Another structure of this formula, a measured one (COD 3000344) in space group P2_1/c, lies 6 meV per atom below the crystal.", "Occupations of the d shells' natural orbitals, out of 1 for each spin, with U = 1 eV on V: V, majority 0.94, 0.34, 0.33, 0.28, 0.26 and minority 0.30, 0.26, 0.21, 0.20, 0.10.", "The electrons with a U may settle in several states, and this is the lowest that a search found in this cell.", "The band gap is direct, at M."]}, "run_times": {"relaxation_and_ground_state": ["The learned potential PET-OMat, first guess at the structure, which DFT may not use (48 atoms): 11 s on 4 vCPUs (AMD EPYC).", "r²SCAN+U single point, 77 runs (spin-polarised): from 11 s (48 atoms, 3×3×3 k-mesh, light settings) to 58 s (48 atoms, 72 k-points) on 16 vCPUs (AMD EPYC), summing to 44 min.", "r²SCAN+U single point (48 atoms, 36 k-points, light settings): 20 s on 4 vCPUs (AMD EPYC).", "r²SCAN+U search for the lowest filling of the orbitals, 2 runs (48 atoms, 4 k-points, spin-polarised, light settings): 26 s to 1.7 min each on 4 vCPUs (AMD EPYC).", "r²SCAN+U relaxation, 9 runs (spin-polarised): from 29 s (48 atoms, 3×3×3 k-mesh, 7 steps) to 74 s (96 atoms, 18 k-points, 5 steps) on 16 vCPUs (AMD EPYC), summing to 8.0 min.", "r²SCAN+U single point with band energies, 2 runs (48 atoms, 72 k-points, spin-polarised): 32 s (bands at 13 k-points) and 46 s (bands at 32 k-points) on 16 vCPUs (AMD EPYC).", "Together these used 14 vCPU-hours."]}}